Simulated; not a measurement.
{"formula": "ZnWO4", "space_group": "P2/c", "property": "the elastic constants, and the bulk, shear and Young's moduli, in a hybrid", "method": {"name": "small strains in a hybrid, starting from the crystal as relaxed in r²SCAN0", "program": "dft", "run_in": "r²SCAN0", "as_run": ["The DFT code strained the relaxed crystal in r²SCAN0. Its stresses are corrected for a coarse k-mesh by runs of r²SCAN."], "in_general": "The crystal is strained slightly along each independent direction, in the hybrid that relaxed it and its own magnetic order. Each cell's atoms are relaxed on a coarse k-mesh, and r²SCAN's change of stress on a fine one corrects for that, except in a magnetic or correlated insulator, or where a strain nearly closes r²SCAN's gap. The moduli are Hill's means at 0 K. The DFT code relaxes the crystal and each strained cell's atoms, and gives the stresses. Our own scripts combine them and fit the constants."}, "notes": ["The DFT code strained the relaxed crystal in r²SCAN0. Its stresses are corrected for a coarse k-mesh by runs of r²SCAN."], "structure": {"cell": {"a": 4.661, "b": 5.692, "c": 4.886, "beta": 90.59}, "sites": [["Zn", "2e", 0, 0.181, 0.25], ["W", "2f", 0.5, 0.6833, 0.25], ["O", "4g", 0.2451, 0.1248, 0.598], ["O", "4g", 0.2845, 0.3944, 0.0627]], "relaxed_in": "r²SCAN0", "starting_structure": "a measured one from the Crystallography Open Database"}, "values": {"bulk_modulus_in_GPa": 169, "shear_modulus_in_GPa": 59, "Young's_modulus_in_GPa": 158}, "notes_on_the_results": {"notes": ["Elastic constants in GPa (atoms relaxed under strains of about 1%, x along a and y in the plane of a and b): C₁₁ = 259, C₁₂ = 116, C₁₃ = 132, C₂₂ = 226, C₂₃ = 125, C₃₃ = 320, C₄₄ = 71.8, C₅₅ = 78.9, C₆₆ = 26.9, C₁₅ = 13.6, C₂₅ = 11.8, C₃₅ = 9.4, C₄₆ = −5.3.", "A polycrystal, by Hill's mean: bulk modulus 169 GPa, shear modulus 59.0 GPa, Young's modulus 158 GPa, Poisson's ratio 0.34.", "Held at the hybrid's lattice and not its own, and with its atoms relaxed, r²SCAN gives a bulk modulus of 174 GPa and a shear modulus of 60.4 GPa."]}, "run_times": {"this_calculation": ["r²SCAN relaxation in a fixed cell for the elastic constants, 9 runs (12 atoms, 144 k-points): from 15 s (6 steps) to 70 s (7 steps) on 16 vCPUs (AMD EPYC), summing to 6.1 min.", "r²SCAN0 relaxation in a fixed cell for the elastic constants, 8 runs (12 atoms, 36 k-points): from 48 s (3 steps) to 3.2 min (7 steps) on 16 vCPUs (AMD EPYC), summing to 16 min.", "r²SCAN single point for the elastic constants, 16 runs (12 atoms): from 3 s (36 k-points) to 18 s (144 k-points) on 4 vCPUs, summing to 2.5 min.", "Together these used 6.1 vCPU-hours."]}}